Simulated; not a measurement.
{"formula": "Li4CeY3Se8", "space_group": "R-3m", "property": "magnetic ground state among collinear orders", "method": {"name": "r²SCAN", "program": "dft", "known_error": "On compounds of Ce, Yb and the actinides in our tests, it told rightly whether a magnet has a net moment or is an antiferromagnet in 29 of 41, and gave moments to 30 of 43 that have no magnetic order."}, "notes": ["The moments are spins alone, and a site's is that within a sphere whose radius is about 0.4 of its atom's shortest bond.", "r²SCAN leaves the 4f electron of trivalent Ce at the Fermi level, which can make an insulator a metal. A partly filled 4f shell has several states in r²SCAN, and a calculation can end in one that is up to 0.1 eV per atom above the lowest.", "Beside the open 4f shell of trivalent Ce, Eu or Yb, the gap in r²SCAN usually opens at the 4f levels, and was 4 to 8 times too narrow in our tests on five oxides.", "The moment on Ce is the spin alone, without the orbital moment, which opposes the spin and is usually larger."], "caution": "Some of these results are doubtful; see the notes after them.", "structure": {"cell": {"a": 8.22, "c": 19.497}, "sites": [["Li", "3a", 0, 0, 0], ["Li", "9e", 0.5, 0, 0], ["Ce", "3b", 0, 0, 0.5], ["Y", "9d", 0.5, 0, 0.5], ["Se", "6c", 0, 0, 0.2502], ["Se", "18h", 0.1624, 0.8376, 0.082]], "relaxed_in": "r²SCAN", "starting_structure": "a calculated one from the Alexandria database"}, "values": {"magnetic_order": "antiferromagnetic", "kind_of_order_is_decided_in_this_method": false, "net_moment_μB_per_formula_unit": 0.0, "site_moments_μB": {"Ce": [1.01, -1.01]}, "list_of_orders_from_another_structure_or_filling": null}, "ground_state": {"method": "r²SCAN", "program": "dft", "energy_above_hull_meV_per_atom": 4}, "notes_on_the_results": {"notes": ["The magnetic order is undecided, since the lowest states are too close to rank with confidence. One of them has a net moment of 1.0 μB per formula unit, and the values are for another. Spins are opposed in 1/3 of the Ce–Ce pairs at 8.05 Å and in 2/3 at 8.22 Å. The spins form alternating (101) layers, 6.7 Å apart. With its spins parallel, the net moment is 1.00 μB per formula unit, which counts the spin outside the spheres too.", "This is the lowest state found from five collinear starts. The comparison of the orders puts this state 0.9 meV per Ce below parallel spins.", "Parallel spins gain 208 meV per Ce in a state that another run of the search reached, and that their final run lacks. The comparison of the orders is with that run, which has 50% of this state's k-points. Such a coarse mesh can put its energy several meV per magnetic atom off. So the difference isn't counted as a coupling of the spins, and parallel ones may lie lower still. Much of that gain may come from another filling of the f orbitals."]}}